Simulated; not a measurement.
{"property": "core-level binding energies and their shifts (XPS)", "surface": "Mo(110), with half a layer of O in threefold hollows (2×1)", "species": "AcOH (acetic acid), adsorbed whole. 1 of its O is bonded to 2 Mo of the surface. It donates 1 hydrogen bond.", "structure_from": "r²SCAN+rVV10 in our DFT code relaxed it, after a search with a learned potential. It's the lowest structure found in which the adsorbate stays whole, and its reactions, which may lead lower, weren't searched for. In that functional it lies at -1.48 eV from the clean slab and the free adsorbate.", "series": ["Core levels after adsorption of the carboxylic acids, RCOOH, on Mo(110), with half a layer of O in threefold hollows (2×1), changing the group R", "Core levels after adsorption of AcOH on metals with adsorbed O, changing the metal, with its usual cover of O", "Core levels after adsorption of AcOH on the metals, nitrides and oxides that meet in selective deposition, changing the surface"], "slab": "The slab was cut from the bulk crystal, with 4 atomic layers. The lowest 2 are held at the bulk's places. Here its cell has 64 Mo, 10 O, 2 C and 4 H in all, on 1.12 nm², which makes 0.89 of the added species per nm². The pattern of O is borrowed from W(110).", "definition": "A binding energy is the energy that takes one electron out of that atom's core shell, with the other electrons relaxed and the nuclei held, as in the main line of an X-ray photoelectron spectrum (XPS). It counts from the Fermi level. For a shift from a gas, the clean face's work function is added. A shift is this line less the other, so that a positive one is a higher binding energy. Its initial-state part is the change in the depth of the shell's Kohn–Sham level without a hole, and its final-state part is the rest, which is negative where the hole is better screened. Satellites, multiplets and vibrations are left out.", "method": "Plane-wave PAW DFT in VASP 6.6.1, in r²SCAN, RPBE and PBEsol, all on that one structure, with a cutoff of 450 eV, real-space projectors, Gaussian smearing of 0.15 eV, a Γ-centred 3×3 mesh, and the Coulomb kernel cut off across the vacuum. The PAW files are Mo_sv, O, C and H. Each energy is the difference of two self-consistent total energies, with and without the hole (ΔSCF). The hole is spherical and has no spin, and the rest of the core is frozen. The runs have no spin. The electron goes to the Fermi level. Our own classical correction, for a charge and its mirror image with the calculated dipole, takes out the repulsion of the hole's periodic images. Charges are Bader's, from critic2, and count the hole's own. They're only a rough guide to a shift, since a hole makes its atom's basin swell, and the border between two atoms of one element moves easily. So a species' gain of Bader electrons overstates what the hole draws from the slab, most of all where its atom is bonded to the surface. A bond here is a distance within about 0.4 Å of the sum of two covalent radii.", "scale": "The calculation gives only differences, so each functional is made to match one measured line of each element, which no shift depends on: O 1s at 539.9 eV in H2O gas (as given by Ozaki et al., 2016); C 1s at 290.84 eV in CH4 gas (as given by Wang and Chong, 2025); Mo 3d5/2 at 227.9 eV from the Fermi level in molybdenum (as given by the X-Ray Data Booklet).", "known_errors": "Our lab check was on faces of metals, clean and with atoms or small molecules. r²SCAN missed 19 measured shifts of the substrate's own top atoms by 0.07 eV on average, or 20% of their mean size (RPBE by 0.06 eV and PBEsol by 0.06 eV), and by 0.1 at most, and had the right sign in 15 of the 15 of 0.2 eV or more. It missed 34 binding energies by 0.20 eV on average, or 0.05% (RPBE by 0.26 eV and PBEsol by 0.27 eV), and by 0.7 at most. In a change of those from one species or surface to another it missed by 0.29 eV, or 23% of the changes' mean size. That met our own marks. On the molecules by which we chose the PAW files, r²SCAN's shifts differed on average from those of all-electron PySCF, whose whole core relaxes, by 0.03 eV for O (2%; 8 molecules; 0.05 eV in the final-state part alone), 0.05 eV for C (1%; 10 molecules; 0.03 eV in the final-state part alone) and 0.17 eV for Mo (3%; 4 molecules; 0.04 eV in the final-state part alone). In tests on Al, Cu or Ru, a line moved by 0.02 eV on average and 0.07 at most with the holes twice as far apart, at the same coverage (6 holes, in PBEsol); by 0.01 eV on average and 0.02 at most with a finer k-mesh (6 holes, in PBEsol); by 0.04 eV on average and 0.14 at most with a cutoff of 600 eV and exact projectors (6 holes, in r²SCAN). At the top of a tall species the holes' distance moved one by 0.11 eV. No thicker slab of a metal was tested. No shift of a surface species from a free molecule was checked against measurements, and such a one also has the error of the face's vacuum level. The lines are for this coverage, and include the field of the species in the other cells. In three PBEsol tests outside metals, a quarter of the coverage moved a line by 0.14 to 0.37 eV, or 14 to 27% of the species' change to the vacuum level. A line also depends on its structure: bonds 0.02 Å shorter moved one molecule's Hf 4f by 0.22 eV.", "substrate": {"about": "Its own lines are of a hole in a supercell of 64 atoms of the bulk crystal, at the slab's calculated lattice. The scales' crystals have lattices of their own, so even a pure metal's line can differ a little from the one that sets its scale.", "binding_energy_eV": {"Mo 3d5/2": {"r²SCAN": 227.9, "RPBE": 227.9, "PBEsol": 227.9}}, "clean_face's_work_function_eV": {"r²SCAN": 5.09, "RPBE": 4.9, "PBEsol": 5.16}, "work_function_with_the_species_in_r²SCAN_eV": 4.19}, "lines": [{"line": "O 1s", "atom": "O1", "which_is": "O in AcOH, bonded to C, and to 2 Mo of the surface", "atoms_like_it_with_itself": 1, "bond_lengths_ang": {"C": [1.26], "surface Mo": [2.18, 2.31]}, "height_over_the_clean_face's_outermost_heavy_atom_ang": 0.7, "binding_energy_eV": {"r²SCAN": 532.94, "RPBE": 532.81, "PBEsol": 532.96}, "shifts": [{"from": "free AcOH's O bonded to C", "eV": {"r²SCAN": -0.16, "RPBE": -0.38, "PBEsol": -0.14}, "initial-state_part_in_r²SCAN_eV": 3.06, "final-state_part_in_r²SCAN_eV": -3.22}], "in_r²SCAN": {"bader_charge_without_and_with_the_hole_e": [-1.27, -0.79], "species'_gain_of_bader_electrons_with_the_hole": 0.58, "correction_for_the_hole's_images_already_included_eV": -0.01}}, {"line": "C 1s", "atom": "C2", "which_is": "C in AcOH, bonded to 2 O and C", "atoms_like_it_with_itself": 1, "bond_lengths_ang": {"O": [1.26, 1.29], "C": [1.48]}, "height_over_the_clean_face's_outermost_heavy_atom_ang": 1.9, "binding_energy_eV": {"r²SCAN": 287.67, "RPBE": 287.43, "PBEsol": 287.59}, "shifts": [{"from": "free AcOH's C bonded to 2 O and C", "eV": {"r²SCAN": -2.5, "RPBE": -2.64, "PBEsol": -2.42}, "initial-state_part_in_r²SCAN_eV": 2.25, "final-state_part_in_r²SCAN_eV": -4.75}], "in_r²SCAN": {"bader_charge_without_and_with_the_hole_e": [1.56, 0.32], "species'_gain_of_bader_electrons_with_the_hole": 1.03, "correction_for_the_hole's_images_already_included_eV": 0.0}}, {"line": "O 1s", "atom": "O3", "which_is": "O in AcOH, bonded to H and C", "atoms_like_it_with_itself": 1, "bond_lengths_ang": {"H": [1.04], "C": [1.29]}, "hydrogen_bonds": ["donated to O, 1.51 Å from the H"], "height_over_the_clean_face's_outermost_heavy_atom_ang": 2.3, "binding_energy_eV": {"r²SCAN": 533.47, "RPBE": 533.36, "PBEsol": 533.39}, "shifts": [{"from": "free AcOH's O bonded to H and C", "eV": {"r²SCAN": -1.57, "RPBE": -1.75, "PBEsol": -1.6}, "initial-state_part_in_r²SCAN_eV": 1.51, "final-state_part_in_r²SCAN_eV": -3.08}], "in_r²SCAN": {"bader_charge_without_and_with_the_hole_e": [-1.21, -0.73], "species'_gain_of_bader_electrons_with_the_hole": 0.65, "correction_for_the_hole's_images_already_included_eV": -0.03}}, {"line": "C 1s", "atom": "C4", "which_is": "C in AcOH, bonded to 3 H and C", "atoms_like_it_with_itself": 1, "bond_lengths_ang": {"H": [1.09, 1.09, 1.1], "C": [1.48]}, "height_over_the_clean_face's_outermost_heavy_atom_ang": 2.8, "binding_energy_eV": {"r²SCAN": 285.9, "RPBE": 285.87, "PBEsol": 285.76}, "shifts": [{"from": "free AcOH's C bonded to 3 H and C", "eV": {"r²SCAN": -0.58, "RPBE": -0.72, "PBEsol": -0.64}, "initial-state_part_in_r²SCAN_eV": 1.38, "final-state_part_in_r²SCAN_eV": -1.96}], "in_r²SCAN": {"bader_charge_without_and_with_the_hole_e": [-0.02, -1.12], "species'_gain_of_bader_electrons_with_the_hole": 0.51, "correction_for_the_hole's_images_already_included_eV": -0.15}}, {"line": "Mo 3d5/2", "atom": "Mo5", "which_is": "surface Mo bonded to 2 O and 10 Mo, and to O of the species", "atoms_like_it_with_itself": 1, "bond_lengths_ang": {"O": [2.04, 2.08], "Mo": "2.62 to 3.20", "species O": [2.31]}, "height_over_the_clean_face's_outermost_heavy_atom_ang": -1.1, "binding_energy_eV": {"r²SCAN": 228.41, "RPBE": 228.36, "PBEsol": 228.36}, "shifts": [{"from": "the substrate's own line", "eV": {"r²SCAN": 0.51, "RPBE": 0.46, "PBEsol": 0.47}, "initial-state_part_in_r²SCAN_eV": 0.6, "final-state_part_in_r²SCAN_eV": -0.09}], "in_r²SCAN": {"bader_charge_without_and_with_the_hole_e": [0.76, 0.29], "correction_for_the_hole's_images_already_included_eV": 0.0}}, {"line": "Mo 3d5/2", "atom": "Mo6", "which_is": "surface Mo bonded to O and 10 Mo, and to O of the species", "atoms_like_it_with_itself": 1, "bond_lengths_ang": {"O": [2.11], "Mo": "2.62 to 3.17", "species O": [2.18]}, "height_over_the_clean_face's_outermost_heavy_atom_ang": -1.1, "binding_energy_eV": {"r²SCAN": 228.19, "RPBE": 228.15, "PBEsol": 228.15}, "shifts": [{"from": "the substrate's own line", "eV": {"r²SCAN": 0.3, "RPBE": 0.25, "PBEsol": 0.26}, "initial-state_part_in_r²SCAN_eV": 0.44, "final-state_part_in_r²SCAN_eV": -0.14}], "in_r²SCAN": {"bader_charge_without_and_with_the_hole_e": [0.52, 0.09], "correction_for_the_hole's_images_already_included_eV": 0.0}}], "agreement_of_the_functionals": {"shifts_whose_sign_they_agree_on": 6, "shifts_whose_sign_they_disagree_on": 0, "their_mean_span": "0.14 eV, or 15% of the shifts' mean size"}, "clean_face's_top_atoms'_binding_energies_in_r²SCAN_eV": ["O bonded to 3 Mo, 0.0 Å deep: 530.12", "Mo bonded to 2 O and 10 Mo, 1.1 Å deep: 228.29", "Mo bonded to O and 10 Mo, 1.2 Å deep: 228.05", "Mo bonded to 14 Mo, 3.4 Å deep: 228.01"], "structure": {"about": "In Å, with z along the outward normal. The atoms with lines are numbered, and the rest of the species and the slab's nearest atoms follow.", "cell_ang": [[10.891, 0.0, 0.0], [-3.63, 10.268, 0.0], [0.0, 0.0, 22.0]], "atoms": ["O1 0.00 0.00 0.00", "C2 0.19 0.43 1.17", "O3 1.35 0.80 1.56", "C4 -0.96 0.55 2.10", "Mo5 -1.43 -0.26 -1.79", "Mo6 1.18 -0.23 -1.82", "H -1.50 1.46 1.85", "H -0.61 0.61 3.13", "H -1.64 -0.28 1.95", "H 2.00 0.76 0.76", "O 2.65 0.67 -0.60", "O -2.87 0.68 -0.68", "O -1.97 -1.94 -0.69", "Mo 2.07 -2.72 -1.88", "Mo -2.35 2.30 -1.83", "Mo 0.35 -1.51 -4.07", "Mo 2.18 1.05 -4.02", "Mo -2.37 -1.53 -4.04", "Mo -0.54 -2.86 -1.83", "Mo -0.55 1.04 -4.06", "Mo 0.26 2.45 -1.93", "Mo 4.02 -0.27 -1.81", "Mo -4.28 -0.15 -1.88", "O 1.69 3.22 -0.69", "O 3.51 -1.90 -0.68", "Mo -3.38 -2.73 -1.89", "Mo -3.26 1.04 -4.03", "Mo 3.08 -1.51 -4.02", "Mo 3.11 2.29 -1.82"]}, "run_times": ["the ground state of a slab in VASP, in PBEsol and then RPBE and then r²SCAN (80 atoms): 2,035 s on 16 vCPUs (AMD EPYC).", "a core hole of a slab in VASP, in PBEsol and then RPBE and then r²SCAN, 6 runs (80 atoms): 2,370 to 4,164 s each on 16 vCPUs (AMD EPYC, Intel Xeon)."]}